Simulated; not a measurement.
{"formula": "BaMgAg2", "space_group": "R3m", "property": "orbital make-up of the electronic states", "method": {"name": "r²SCAN, with Löwdin's projections of the states", "program": "our DFT code", "known_error": "In our tests on 61 crystals, our DFT code and VASP agreed within 0.05 eV on a centre and 1 point on a share nine times in ten, but another choice of orbitals often changes a share by 10 to 60% of itself, and typically moves a centre by 0.1 eV, or by 0.3 for an early metal's d and 0.7 for a metal's p."}, "notes": ["Our DFT code projects the states on free atoms' orbitals, made orthogonal by Löwdin's method, and our own script averages over energy, so counts and shares are approximate.", "A shell's centre is the mean energy of the middle 80% of its filled states, over all its element's atoms, and its marks are the means around their 10% and 90% points. Its count includes its share of the bonds, so a formally empty shell has one too.", "Energies are from the Fermi level, and states are counted down to −12 eV, or −17 for Ba 5p. A shell may have gaps between its marks, so its centre is a mean and needn't be a level. Weight in a distant band can pull a mark far out, and the centre too.", "Densities of states are of both spins, and are converged to about 5%, except beside narrow peaks and in dips. Those at the Fermi level are averaged over about 0.1 eV, so beside a steep edge they take in its tail.", "The empty d shell of Ba is projected on for the shares, and not for the counts.", "The d shell of Ba is wide enough to take in part of the neighbours' states, so its weight at the Fermi level can be too high.", "These states are calculated without spin–orbit coupling, which would split Ba 5p."], "caution": "Some of these results are doubtful; see the notes after them.", "structure": {"cell": {"a": 4.787, "c": 17.604}, "sites": [["Ba", "3a", 0, 0, 0], ["Mg", "3a", 0, 0, 0.1936], ["Ag", "3a", 0, 0, 0.5063], ["Ag", "3a", 0, 0, 0.8052]], "relaxed_in": "r²SCAN", "starting_structure": "a calculated one from the Alexandria database"}, "values": {"filled_shells": {"Ba 5p": {"electrons_per_atom": 6.0, "centre_eV": -14.55, "lower_mark_eV": -14.6, "upper_mark_eV": -14.5}, "Ag 4d": {"electrons_per_atom": 9.9, "centre_eV": -5.01, "lower_mark_eV": -5.8, "upper_mark_eV": -4.2}}, "states_at_the_fermi_level_per_eV_per_atom": 0.53, "mean_states_per_eV_per_atom_in_ranges_from_the_fermi_level": {"−1.5 to 0 eV": 0.39, "−0.3 to 0 eV": 0.41, "0 to 0.3 eV": 0.65, "0 to 1.5 eV": 0.76}, "shares_at_the_fermi_level_percent": {"Ba 5d": 43, "Ag 4d": 3, "the rest": 54}, "states_at_the_fermi_level_per_eV_per_atom_of_its_element": {"Ba 5d": 0.93, "Ag 4d": 0.032}}, "ground_state": {"method": "r²SCAN", "program": "our DFT code", "energy_above_hull_meV_per_atom": 87, "magnetic_order": "none"}, "notes_on_the_results": {"notes": ["Within 1.5 eV of the Fermi level the density of states, per eV and atom and averaged over about 0.1 eV, is highest (0.99) at +0.60 eV. It stays above half of that from −0.03 to +0.97 eV. Within 1.5 eV of the Fermi level it is lowest (0.33) at −0.40 eV.", "The rest of the states lies in shells that aren't named, such as most elements' outer s, or in no orbital, as between the atoms. At the Fermi level it is so large that the named shells are a poor description. Most metals' empty p shells aren't projected on, so their neighbours' counts and shares take in part of that weight.", "The remaining notes are on the crystal's structure and ground state.", "The crystal's relaxation began in space group Cm with 4 atoms in the primitive cell, and ended within 0.03 Å of the higher symmetry of space group R3m.", "Another structure of this formula, one from Alexandria in space group R-3m, lies 82 meV per atom below the crystal."]}, "run_times": {"this_property": ["Our DFT code, r²SCAN single point with density of states, 2 runs (4 atoms, 600 k-points, 3,564-point k-mesh for the density of states): 23 to 53 s each on 16 vCPUs.", "Of these, the runs added for the analysis of the shells (methods run: r²SCAN) used 6.1 vCPU-minutes.", "Of these, the runs added for the analysis of the Fermi level (methods run: r²SCAN) used 14 vCPU-minutes.", "A calculation may also rest on runs that weren't added for it."]}}